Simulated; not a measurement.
{"material": "amorphous Sb₂₈Ge₂₄Te₂₆S₂₂", "family": "selector and phase-change alloys", "design": {"base": "Sb", "second": "Te", "second_percent": 26, "third": "S", "third_percent": 22, "fourth": "Ge", "fourth_percent": 24}, "nominal_atomic_percent": {"Ge": 24.0, "S": 22.0, "Sb": 28.0, "Te": 26.0}, "method": "One cell of this glass, which learned potentials quenched from the melt and DFT then relaxed. One cell's values scatter about the glass's. The melts were cooled under a load, which was chosen to bring six trial glasses near their measured densities. So fast a quench leaves more disorder than a real glass has, and the composition may really crystallise or unmix. VASP then calculated the cells in r²SCAN+rVV10 at one k-point, without spin. A cell counts as relaxed if no force is over 0.15 eV/Å. A learned potential proposes how the ions follow a strain or a field, and directions in which it slides are pinned. That can leave one cell's modulus a fifth too high. The moduli are Voigt's averages, an upper bound. Neighbours are counted within 0.4 Å of the sum of their covalent radii but not across four-membered rings, and their means are over the atoms. The mean bond length averages each kind of bond's median. The formation energy is from the elements' crystals and molecules, whose runs had their own cutoff and k-meshes, with no correction. The electrons' responses are plain r²SCAN's. The spectrum is of independent electrons on a finer mesh, with the empty bands raised by HSE06's shift. Tauc's line is fitted where α is 100,000 to 400,000 per cm. The index is at 1550 nm, from that spectrum alone. The index leaves out the defects' absorption, below the Tauc gap or under 0.25 eV in r²SCAN. A nearly gapless cell's index can be a fifth from the others'.", "check_against_measurements": {"summary": "Against measurements on chalcogenide films and glasses, this method's mean error, and its root-mean-square error in a change, were: density 3% low and 4% (32 cases, and 1 with no value); Young's modulus 14% low and 20% (32 cases); index 7% high and 11% (18 cases); dielectric constant κ 4% high and 24% (8 cases, and 2 with no value); Tauc gap 22% low and 29% (27 cases). Over amorphous materials of all sorts, they were 1% high and 2% for 50 bond lengths, and 1% high and 13% for 53 coordination numbers. Between like materials the Tauc gap did no better than predicting no change. There were too few cases to judge dielectric constant κ. No formation energy or thermal conductivity was compared.", "properties": {"density": {"bar": "met", "least_change_taken_as_resolved": "10%"}, "Young's modulus": {"bar": "missed, with an error in a change of 20%, against a bar of 13% and 44% for predicting no change", "least_change_taken_as_resolved": "22%"}, "refractive index": {"bar": "missed, with an error in a change of 11%, against a bar of 3.5% and 22% for predicting no change", "least_change_taken_as_resolved": "13%"}, "mean bond length": {"bar": "missed, with an error in a change of 2.7% among films, against a bar of 2% and 22% for predicting no change", "least_change_taken_as_resolved": "4%"}, "mean coordination number": {"bar": "missed, with an error in a change of 13% (15% among films), against a bar of 10% and 69% for predicting no change", "least_change_taken_as_resolved": "17%"}}, "failed": {"Tauc gap, between like materials": "an error in a change of 29%, against a bar of 9% and 24% for predicting no change"}}, "atoms_in_the_cell": {"Ge": 24, "S": 22, "Sb": 28, "Te": 26}, "density_g_per_cm3": 5.032, "youngs_modulus_gpa": 24.828, "mean_coordination": 2.82, "mean_bond_length_angstrom": 2.633, "formation_energy_ev_per_atom": -0.042, "static_dielectric_constant": 28.113, "refractive_index": 4.298, "tauc_gap_ev": 0.682, "bulk_modulus_gpa": 18.993, "shear_modulus_gpa": 9.682, "electronic_dielectric_constant": 14.913, "hse06_gap_between_levels_at_gamma_ev": 0.955, "failures": [], "structure_from_the_learned_potential": {"cubic_cell_side_angstrom": 14.399, "positions_angstrom": {"Ge": [[11.291, 5.062, 10.897], [7.278, 13.769, 0.847], [2.893, 9.813, 5.472], [8.907, 6.121, 5.845], [10.338, 6.845, 3.71], [8.244, 4.38, 1.761], [1.214, 2.274, 5.571], [11.365, 1.639, 7.854], [5.79, 0.247, 10.427], [2.521, 6.483, 8.653], [4.901, 7.245, 10.518], [10.82, 10.866, 5.369], [5.417, 7.94, 3.176], [5.361, 9.524, 5.127], [11.323, 8.862, 2.429], [12.552, 4.012, 5.073], [10.99, 12.432, 7.402], [12.376, 5.244, 1.542], [1.786, 7.635, 5.519], [8.471, 0.773, 2.596], [0.059, 6.582, 9.212], [7.204, 13.399, 8.763], [14.215, 1.991, 2.32], [0.104, 3.4, 0.171]], "S": [[9.325, 2.449, 1.307], [7.594, 8.107, 2.539], [4.405, 8.465, 1.24], [3.164, 2.446, 6.637], [12.253, 2.456, 3.52], [5.807, 0.908, 0.187], [1.912, 11.029, 7.101], [1.502, 3.009, 3.492], [3.78, 7.049, 12.458], [5.842, 2.353, 11.236], [14.26, 3.834, 6.495], [1.767, 6.846, 3.458], [12.92, 7.668, 1.173], [3.669, 8.416, 9.045], [10.383, 8.812, 6.202], [12.606, 5.979, 3.881], [2.871, 5.986, 6.509], [6.283, 7.91, 6.344], [5.698, 0.877, 8.095], [2.239, 10.641, 3.458], [9.995, 5.886, 1.551], [11.607, 5.617, 13.086]], "Sb": [[0.333, 13.75, 2.672], [14.024, 10.229, 7.737], [10.538, 13.963, 3.75], [2.01, 8.778, 1.855], [4.838, 5.435, 4.037], [4.465, 3.688, 1.747], [7.052, 8.813, 10.777], [7.461, 4.351, 4.291], [8.823, 4.119, 10.816], [3.288, 11.187, 10.447], [3.445, 0.03, 7.244], [8.218, 9.396, 7.375], [10.233, 14.398, 12.544], [14.378, 14.104, 12.339], [8.442, 6.768, 8.822], [13.452, 3.521, 10.306], [8.888, 11.576, 3.688], [6.38, 4.819, 14.261], [13.653, 12.475, 0.152], [7.302, 9.51, 0.524], [12.791, 7.774, 13.011], [12.028, 12.393, 11.394], [7.429, 2.32, 13.143], [3.947, 12.835, 14.083], [6.761, 11.808, 5.732], [2.957, 0.236, 1.809], [3.401, 4.606, 12.424], [10.423, 9.269, 12.305]], "Te": [[9.742, 11.231, 9.318], [10.696, 4.326, 6.84], [9.419, 1.598, 9.735], [8.023, 12.588, 12.988], [0.088, 9.077, 10.279], [2.023, 1.606, 13.867], [0.667, 5.31, 11.789], [4.471, 4.865, 9.439], [2.347, 5.229, 0.693], [10.068, 10.437, 0.647], [5.007, 10.244, 12.462], [12.906, 13.591, 8.901], [5.44, 11.313, 8.565], [12.681, 2.024, 12.655], [3.313, 13.992, 11.027], [12.871, 10.509, 3.773], [11.396, 14.274, 0.799], [4.436, 13.405, 4.772], [6.579, 1.619, 4.242], [8.362, 7.319, 12.86], [9.529, 0.076, 6.517], [11.058, 7.415, 9.649], [5.814, 11.845, 1.887], [13.799, 7.679, 6.54], [0.477, 14.243, 5.75], [1.772, 11.072, 13.69]]}}, "structure_relaxed_by_dft": {"cubic_cell_side_angstrom": 14.467, "positions_angstrom": {"Ge": [[11.361, 4.828, 10.738], [7.407, 13.797, 0.718], [2.989, 9.82, 5.551], [8.266, 6.82, 6.199], [10.082, 6.918, 3.525], [8.317, 4.279, 1.754], [1.066, 2.528, 5.609], [11.315, 1.827, 7.898], [5.801, 0.291, 10.382], [2.52, 6.529, 8.666], [4.786, 7.548, 10.526], [10.978, 10.727, 5.302], [5.62, 7.859, 3.291], [5.513, 9.464, 5.245], [11.389, 8.709, 2.204], [12.47, 4.148, 5.092], [11.816, 12.467, 7.111], [12.35, 5.127, 1.683], [1.809, 7.671, 5.563], [8.643, 0.721, 2.449], [0.025, 6.657, 9.265], [7.084, 13.562, 8.549], [14.207, 2.141, 2.334], [0.185, 3.483, 0.092]], "S": [[9.481, 2.418, 1.182], [7.761, 8.21, 2.569], [4.641, 8.334, 1.324], [3.005, 2.528, 6.716], [12.205, 2.594, 3.521], [5.925, 0.907, 0.108], [1.899, 11.178, 7.018], [1.319, 3.293, 3.535], [3.622, 7.293, 12.462], [5.786, 2.384, 11.26], [14.17, 4.041, 6.562], [1.776, 6.872, 3.48], [12.957, 7.498, 0.931], [3.534, 8.576, 8.96], [10.16, 8.766, 6.32], [12.536, 6.089, 3.889], [2.897, 5.994, 6.523], [6.22, 7.866, 6.71], [5.51, 0.897, 8.026], [2.457, 10.581, 3.462], [9.994, 5.85, 1.392], [11.301, 5.336, 12.966]], "Sb": [[0.22, 13.979, 3.023], [14.19, 10.37, 8.01], [10.655, 13.916, 3.687], [2.173, 8.725, 1.879], [5.009, 5.324, 4.045], [4.465, 3.68, 1.721], [6.92, 9.144, 10.829], [7.681, 4.305, 4.373], [8.775, 4.196, 10.647], [3.232, 11.354, 10.588], [3.175, 0.11, 7.307], [8.452, 9.934, 7.76], [10.497, 13.945, 12.353], [0.429, 0.221, 12.392], [8.44, 6.666, 9.052], [13.578, 3.273, 10.333], [9.053, 11.48, 3.611], [6.402, 4.751, 14.35], [13.944, 12.826, 14.406], [7.236, 9.572, 0.5], [12.585, 7.421, 12.875], [12.438, 11.753, 12.084], [7.424, 2.283, 13.124], [3.704, 13.24, 0.257], [7.14, 11.695, 5.758], [2.984, 0.269, 2.717], [3.485, 4.828, 12.484], [10.358, 9.206, 12.269]], "Te": [[10.318, 11.544, 9.136], [10.488, 4.075, 6.69], [8.936, 1.835, 9.237], [8.041, 12.565, 12.899], [0.254, 9.077, 10.456], [2.21, 1.717, 14.187], [0.687, 5.206, 11.741], [4.611, 5.099, 9.536], [2.393, 5.376, 0.696], [10.136, 10.364, 0.511], [5.017, 10.445, 12.606], [13.745, 13.011, 9.947], [5.352, 11.456, 8.639], [12.688, 2.002, 12.721], [3.357, 14.131, 11.098], [12.957, 10.227, 3.614], [11.349, 14.21, 0.566], [4.076, 13.304, 4.942], [6.745, 1.603, 4.031], [8.1, 7.45, 12.861], [9.894, 14.348, 6.418], [11.247, 7.165, 9.512], [5.886, 12.037, 1.957], [13.917, 7.822, 6.634], [0.035, 0.143, 5.8], [1.914, 11.186, 13.875]]}}, "run_times": ["melt and quench on a learned NEP in LAMMPS, and an anneal on PET-MAD-S 1.6, 6 runs (100 atoms): 959 to 1,276 s each on 4 vCPUs (AMD EPYC).", "r²SCAN+rVV10 relaxation in VASP, 6 runs (100 atoms): 801 to 1,742 s each on 16 vCPUs (AMD EPYC, Intel Xeon).", "r²SCAN response to a field in VASP, 3 runs (100 atoms): 1,562 to 3,584 s each on 16 vCPUs (AMD EPYC, Intel Xeon).", "r²SCAN+rVV10 force constants in VASP, 3 runs (100 atoms): 493 to 848 s each on 16 vCPUs (AMD EPYC, Intel Xeon).", "r²SCAN+rVV10 elastic constants in VASP, 6 runs (100 atoms): 999 to 1,289 s each on 16 vCPUs (AMD EPYC, Intel Xeon).", "HSE06 levels in VASP, 4 runs (100 atoms): 136 to 181 s each on 16 vCPUs (AMD EPYC, Intel Xeon).", "r²SCAN optical spectrum in VASP, 4 runs (100 atoms): 513 to 1,584 s each on 16 vCPUs (AMD EPYC).", "r²SCAN response to a field in VASP, with no result: 13,401 s on 16 vCPUs (AMD EPYC)."]}